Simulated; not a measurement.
{"formula": "CeRuSn", "space_group": "C2/m", "property": "electric field gradients and quadrupole couplings", "method": {"name": "r²SCAN", "program": "dft", "known_error": "In our tests on 74 crystals, 83 quadrupole couplings of various elements lay typically 10% from the measured ones, and within 25% four times in five, though small ones can be far off."}, "notes": ["The gradients are for atoms at rest. Vzz is the tensor's principal value of largest size. A coupling is the size of eQVzz/h, for the isotope's tabulated quadrupole moment Q (Stone, IAEA, INDC(NDS)-0833, 2021).", "Spin–orbit coupling is left out, which can move the gradients at and beside Ce and Sn. In our tests it moved some heavy elements' by next to nothing, and Bi's in Bi₂Se₃ by over half.", "The remaining notes are on the crystal's structure and ground state.", "r²SCAN leaves the 4f electron of trivalent Ce at the Fermi level, which can make an insulator a metal. A partly filled 4f shell has several states in r²SCAN, and a calculation can end in one that is up to 0.1 eV per atom above the lowest."], "caution": "Some of these results are doubtful; see the notes after them.", "values": {"sites": {"Ce": {"Vzz_1e21_V_per_m2": null}, "Ru": {"Vzz_1e21_V_per_m2": 23.0, "asymmetry": 0.1, "Vzz_axis": "towards a neighbouring Ce", "isotope": "101Ru", "quadrupole_coupling_size_MHz": 256, "highest_NQR_line_MHz": 76.7}, "Sn": {"Vzz_1e21_V_per_m2": -15.4, "asymmetry": 0.87}}}, "structure": {"cell": {"a": 11.83, "b": 4.826, "c": 5.003, "beta": 106.02}, "sites": [["Ce", "4i", 0.1347, 0, 0.3368], ["Ru", "4i", 0.1872, 0, 0.8074], ["Sn", "4i", 0.4141, 0, 0.1744]], "relaxed_in": "r²SCAN", "starting_structure": "a calculated one from the Materials Project"}, "ground_state": {"method": "r²SCAN", "program": "dft", "energy_above_hull_meV_per_atom": 0, "magnetic_order": "none"}, "notes_on_the_results": {"notes": ["In 10²¹ V/m², Vzz comes out as +17.5 (asymmetry 0.31) at Ce. That isn't given as a value, since the f shell may be partly filled, and this calculation can't be relied on for which of its orbitals are filled.", "By Löwdin's projections, Ru's d orbitals hold 7.44 electrons, and dxy + dx²−y² − (dxz + dyz)/2 − dz² is +0.18, with z along the axis of Vzz. These counts move charge from anions to cations, so they compare only between sites with like neighbours, and to about 0.03 electron. A positive imbalance makes Vzz more positive, but uneven p orbitals, which aren't counted, often outweigh it.", "At Sn, a coarser mesh of k-points may change the gradient by up to a quarter, or by 0.04 × 10²¹ V/m² where it is small.", "Where the asymmetry is near 1, Vzz's sign and axis say little."]}, "run_times": {"this_property": ["r²SCAN single point with electric field gradients, 2 runs (6 atoms): 60 s (1,620 k-points) and 76 s (3,024 k-points) on 16 vCPUs (AMD EPYC).", "r²SCAN single point (6 atoms, 720 k-points): 68 s on 4 vCPUs (AMD EPYC).", "Together these used 41 vCPU-minutes."]}}